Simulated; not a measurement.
{"material": "amorphous SiO₂/largely crystalline HfO₂ with an oxide layer of 75% Tb and 25% Pr", "family": "dipole layers between amorphous silica and largely crystalline hafnia", "design": {"dopant": "Pr", "codopant": "Tb", "share": 75}, "added_cations_1e14_per_cm2": {"Pr": 1.81, "Tb": 5.44}, "method": "Learned potentials made this structure. NEP89 quenched the two films, and PET-MAD relaxed them, and then, with every mass set to 25 u, melted the middle of the stack at 5000 K, held it at 3200 K for 4.5 ps, cooled it to 1400 K in 9 ps and then to 100 K, and relaxed it. r²SCAN in our DFT code at 500 eV (PAW, Γ point, dipole correction) then relaxed it for up to 12 steps, towards 0.12 eV/Å. Atoms tagged 0 stayed where the potentials put them, and those tagged 2 moved as one body. The undoped stacks' and crystalline oxides' values were calculated beforehand in our DFT code, with the same PAW files. A threshold shift is the vacuum step of a blank, which is the same stack with a layer of HfO₂, less this stack's. The learned potential is poor for open 4f shells, so it melted La in place of Pr, and only the DFT relaxation tells the two apart. There Pr is trivalent, with its 4f electrons held in the core, so their levels are left out of the gap. The learned potential is poor for open 4f shells, so it melted Y in place of Tb, and only the DFT relaxation tells the two apart. There Tb is trivalent, with its 4f electrons held in the core, so their levels are left out of the gap.", "check_against_measurements": "This method missed its check: for six elements, differences between mean shifts were 0.32 V off, where 0.25 was allowed and predicting no change gives 0.44. That supports a large change's direction, and not its size. The other quantities are unchecked. No measured shift was compared for Pr. No measured shift was compared for Tb.", "limits": "There is no silicon channel, gate metal or fixed charge, and the layer was put at the interface by hand. The potentials have no explicit long-range electrostatics. PET-MAD's energies favour large dipoles more than r²SCAN's do, so it probably exaggerates differences between layers. The slab's free faces can set its gap. The melt's height is fixed by an assumed volume for each oxide, which the added thickness mostly repeats.", "note": "This is one small glass. Its step scatters from glass to glass by 0.6 to 1.2 V, depending on the layer, so only the mean of many is a prediction. A state's shares are as our DFT code divides it among the atoms, and another division would give other shares.", "caution": "Some of these results are doubtful; see the notes after them.", "zero_of_the_shifts": "The blank only adds HfO₂ to HfO₂, which should shift nothing, yet its vacuum step lies 0.26 ± 0.05 V from that of the stack with no layer, for an unknown cause. So the zero of these shifts is unsure by about that much, and those from the blank were mostly more negative than the measured ones.", "threshold_shift_of_all_cells_V": {"mean": -0.464, "standard_error": 0.074, "cells": 128, "mean_from_the_stack_with_no_layer": -0.199}, "r2SCAN": {"vacuum_step_hafnia_less_silica_eV": -0.927, "slab_gap_eV": 4.248, "highest_filled_state_shares": {"O": 0.92, "Si": 0.0, "Hf": 0.01, "Pr": 0.0, "Tb": 0.07}, "lowest_empty_state_shares": {"O": 0.4, "Si": 0.0, "Hf": 0.6, "Pr": 0.0, "Tb": 0.0}, "threshold_shift_V": 0.153, "largest_force_left_eV_per_angstrom": 0.817, "dopants": {"Pr": {"effective_coordination_number": 4.77, "oxygen_bond_angstrom": 2.361, "share_of_its_oxygens_on_Si": 0.3, "share_of_its_oxygens_on_Hf": 0.6}, "Tb": {"effective_coordination_number": 5.17, "oxygen_bond_angstrom": 2.299, "share_of_its_oxygens_on_Si": 0.5, "share_of_its_oxygens_on_Hf": 0.54}}, "Si_O_Si_bridges": 42, "oxygens_on_one_Si": 12, "O_O_bonds": 0}, "structure_from_the_learned_potentials": {"cell_angstrom": [10.5, 10.5, 29.0], "elements": "O O O O O O Si O O O O Si O Si O O O O O O Si Si O O O Si O O Si Si O O Si O O O Si Si O O O Si O Si O Si O O O O O Si Si Si O O Si Si O Si O Si O Si O O O Si O O O Si O O O Hf O O O Hf Hf Hf O O O Hf Hf O O O O O O O O O O O Hf O O Hf O Hf O Hf O O Hf Hf O O Hf O O Hf Hf Hf O O O O O Hf Hf Hf O O O O O O Hf O O O Hf Hf O O Hf Hf O O O Pr O Tb O O O O O O Tb O O O Tb Tb Tb Pr Tb O", "tags": "10001101011011010100010001101011110100110100101110011000110110110010001012112222121121221212222111111221211221212112211222212111121221121112221211111111111111111111", "positions_angstrom": [[10.465, 5.338, 12.85], [0.661, 9.747, 8.059], [6.392, 0.08, 5.795], [7.056, 6.276, 7.684], [0.607, 0.292, 13.003], [6.833, 4.286, 9.742], [3.548, 4.322, 8.306], [1.949, 3.862, 14.093], [1.014, 5.761, 5.436], [2.088, 8.965, 10.328], [3.247, 1.659, 15.257], [2.032, 4.522, 5.735], [3.294, 7.004, 11.321], [6.288, 9.403, 9.806], [0.21, 8.219, 5.941], [7.802, 2.372, 11.595], [8.786, 9.761, 6.784], [3.467, 5.405, 9.463], [6.623, 9.384, 8.209], [3.448, 2.837, 8.954], [7.683, 5.137, 8.615], [9.169, 3.527, 16.476], [4.848, 4.446, 7.337], [6.923, 8.059, 5.859], [3.56, 4.6, 5.084], [10.151, 6.676, 9.371], [5.317, 3.275, 11.707], [0.083, 6.417, 7.848], [1.602, 10.174, 9.35], [8.781, 2.547, 7.809], [7.346, 8.465, 10.641], [2.364, 4.682, 11.806], [3.457, 8.658, 11.169], [4.804, 8.944, 10.282], [0.452, 0.403, 5.681], [0.472, 2.764, 12.165], [10.4, 6.648, 6.238], [6.131, 1.59, 6.362], [0.939, 6.158, 10.222], [8.883, 6.688, 14.524], [1.228, 3.154, 5.286], [1.083, 4.175, 12.75], [7.602, 1.926, 6.921], [0.953, 1.858, 6.248], [9.822, 8.216, 9.8], [5.069, 4.354, 5.73], [8.802, 5.841, 9.607], [8.949, 10.42, 11.139], [6.563, 0.456, 10.224], [2.431, 1.623, 6.857], [10.278, 2.245, 7.302], [1.266, 1.279, 11.891], [8.0, 1.142, 10.539], [3.51, 1.493, 8.049], [5.62, 2.829, 5.41], [5.017, 1.381, 7.515], [8.904, 8.757, 11.044], [6.795, 3.773, 11.358], [8.871, 6.285, 5.751], [2.444, 5.815, 10.622], [0.983, 0.824, 10.334], [7.275, 6.494, 6.093], [7.329, 4.86, 12.415], [10.089, 6.861, 13.441], [2.263, 4.556, 7.347], [8.531, 4.134, 7.677], [8.686, 1.836, 9.255], [10.399, 9.663, 6.614], [6.222, 5.468, 5.338], [3.064, 0.186, 8.858], [3.542, 9.046, 12.718], [7.186, 9.444, 6.674], [9.413, 0.049, 19.065], [4.013, 10.299, 23.904], [1.009, 9.357, 19.055], [9.63, 8.512, 19.769], [9.25, 2.653, 21.903], [7.509, 7.859, 23.859], [7.515, 10.302, 23.907], [5.76, 3.9, 23.487], [5.836, 2.477, 19.728], [7.512, 1.242, 22.382], [7.32, 3.767, 19.458], [7.524, 1.326, 20.249], [4.011, 2.606, 23.854], [0.218, 0.28, 17.354], [4.016, 6.487, 22.381], [9.262, 0.123, 22.093], [8.928, 10.096, 16.664], [4.01, 5.05, 23.912], [2.374, 6.93, 18.061], [2.256, 2.646, 21.901], [0.516, 5.046, 23.916], [9.257, 7.9, 21.901], [5.764, 0.124, 22.089], [8.13, 4.758, 16.892], [9.825, 4.371, 19.403], [5.148, 4.507, 14.311], [2.32, 2.609, 19.776], [7.33, 6.479, 20.244], [2.718, 4.57, 16.786], [5.765, 9.152, 23.479], [5.758, 2.65, 21.898], [3.596, 5.267, 18.496], [7.51, 5.051, 23.916], [9.191, 2.512, 19.721], [5.354, 6.535, 18.049], [0.506, 2.604, 23.857], [9.259, 3.901, 23.491], [5.751, 7.758, 19.713], [5.764, 5.371, 22.097], [3.966, 1.427, 20.245], [7.512, 6.49, 22.386], [4.001, 6.609, 20.264], [4.391, 3.452, 18.75], [2.266, 9.148, 23.479], [0.516, 6.484, 22.384], [7.552, 10.398, 18.232], [9.21, 7.3, 18.293], [2.272, 7.896, 21.894], [7.505, 2.608, 23.859], [4.019, 7.857, 23.852], [9.264, 5.374, 22.104], [2.303, 8.012, 19.723], [4.012, 1.238, 22.379], [1.807, 2.909, 16.018], [2.158, 4.498, 19.599], [7.389, 9.021, 19.669], [0.532, 1.777, 20.26], [0.521, 7.855, 23.851], [6.023, 1.216, 18.113], [2.264, 5.368, 22.094], [9.263, 9.153, 23.484], [0.337, 1.528, 15.612], [0.545, 7.109, 20.326], [0.514, 10.295, 23.91], [8.372, 5.472, 18.812], [4.935, 7.807, 16.455], [6.118, 7.167, 14.984], [2.26, 0.12, 22.09], [0.511, 1.236, 22.384], [2.262, 3.9, 23.487], [0.138, 4.243, 16.294], [5.765, 7.899, 21.894], [4.126, 9.502, 15.791], [3.91, 0.373, 17.54], [7.997, 10.185, 13.992], [9.278, 1.271, 13.896], [8.526, 3.103, 15.025], [1.884, 1.792, 17.851], [6.502, 9.019, 17.094], [1.425, 9.63, 16.352], [9.488, 7.923, 12.315], [9.192, 2.319, 17.62], [2.364, 10.08, 14.404], [4.173, 8.972, 19.043], [3.404, 6.874, 15.478], [0.902, 7.376, 14.22], [4.04, 2.842, 13.356], [7.297, 5.014, 14.563], [7.946, 8.64, 15.324], [4.301, 6.421, 13.528], [1.395, 6.355, 16.211], [2.803, 1.406, 12.299]]}, "structure_after_r2SCAN": {"cell_angstrom": [10.5, 10.5, 29.0], "elements": "O O O O O O Si O O O O Si O Si O O O O O O Si Si O O O Si O O Si Si O O Si O O O Si Si O O O Si O Si O Si O O O O O Si Si Si O O Si Si O Si O Si O Si O O O Si O O O Si O O O Hf O O O Hf Hf Hf O O O Hf Hf O O O O O O O O O O O Hf O O Hf O Hf O Hf O O Hf Hf O O Hf O O Hf Hf Hf O O O O O Hf Hf Hf O O O O O O Hf O O O Hf Hf O O Hf Hf O O O Pr O Tb O O O O O O Tb O O O Tb Tb Tb Pr Tb O", "tags": "10001101011011010100010001101011110100110100101110011000110110110010001012112222121121221212222111111221211221212112211222212111121221121112221211111111111111111111", "positions_angstrom": [[10.181, 5.505, 12.469], [0.661, 9.747, 8.059], [6.392, 0.08, 5.795], [7.056, 6.276, 7.684], [0.194, 0.639, 12.771], [6.777, 4.275, 9.662], [3.548, 4.322, 8.306], [1.553, 4.124, 13.804], [1.014, 5.761, 5.436], [2.018, 9.044, 10.355], [3.0, 2.249, 15.062], [2.032, 4.522, 5.735], [3.294, 7.086, 11.359], [6.216, 9.458, 9.8], [0.21, 8.219, 5.941], [7.748, 2.421, 11.564], [8.786, 9.761, 6.784], [3.494, 5.482, 9.404], [6.623, 9.384, 8.209], [3.448, 2.837, 8.954], [7.683, 5.137, 8.615], [8.616, 4.024, 16.174], [4.848, 4.446, 7.337], [6.923, 8.059, 5.859], [3.56, 4.6, 5.084], [10.111, 6.716, 9.344], [5.276, 3.238, 11.599], [0.083, 6.417, 7.848], [1.58, 10.212, 9.32], [8.781, 2.547, 7.809], [7.251, 8.505, 10.636], [2.261, 4.762, 11.634], [3.381, 8.745, 11.208], [4.727, 9.04, 10.321], [0.452, 0.403, 5.681], [0.282, 3.019, 11.692], [10.4, 6.648, 6.238], [6.131, 1.59, 6.362], [0.98, 6.353, 10.156], [8.911, 6.984, 14.437], [1.228, 3.154, 5.286], [0.814, 4.369, 12.397], [7.602, 1.926, 6.921], [0.953, 1.858, 6.248], [9.697, 8.25, 9.664], [5.069, 4.354, 5.73], [8.809, 5.818, 9.615], [8.898, 10.461, 10.923], [6.474, 0.523, 10.178], [2.431, 1.623, 6.857], [10.278, 2.245, 7.302], [0.98, 1.506, 11.666], [7.915, 1.192, 10.498], [3.51, 1.493, 8.049], [5.62, 2.829, 5.41], [5.017, 1.381, 7.515], [8.822, 8.835, 10.918], [6.733, 3.805, 11.276], [8.871, 6.285, 5.751], [2.476, 5.958, 10.533], [0.9, 0.936, 10.141], [7.275, 6.494, 6.093], [7.213, 4.977, 12.237], [9.999, 6.956, 13.237], [2.263, 4.556, 7.347], [8.531, 4.134, 7.677], [8.648, 1.904, 9.258], [10.399, 9.663, 6.614], [6.222, 5.468, 5.338], [3.064, 0.186, 8.858], [3.274, 9.177, 12.758], [7.186, 9.444, 6.674], [9.168, 0.468, 18.562], [3.679, 11.206, 23.517], [0.89, 10.133, 18.54], [9.06, 9.096, 19.335], [8.916, 3.559, 21.515], [7.175, 8.766, 23.471], [7.181, 11.208, 23.52], [5.426, 4.807, 23.099], [5.503, 3.36, 19.322], [7.178, 2.148, 21.994], [6.937, 4.763, 19.286], [7.264, 2.244, 19.828], [3.677, 3.513, 23.466], [0.008, 0.553, 16.926], [3.682, 7.393, 21.993], [8.928, 1.029, 21.706], [8.623, 10.97, 16.106], [3.676, 5.956, 23.525], [1.734, 7.499, 17.947], [1.922, 3.553, 21.514], [0.182, 5.953, 23.529], [8.923, 8.807, 21.514], [5.43, 1.03, 21.702], [7.593, 5.307, 16.464], [9.368, 5.363, 18.724], [4.698, 5.003, 13.984], [1.96, 3.352, 19.372], [7.308, 7.577, 19.84], [2.144, 5.241, 16.377], [5.431, 10.058, 23.092], [5.424, 3.556, 21.511], [3.259, 6.096, 17.871], [7.176, 5.958, 23.529], [8.828, 3.58, 19.404], [5.355, 7.297, 17.802], [0.172, 3.511, 23.47], [8.925, 4.808, 23.104], [5.419, 8.652, 19.371], [5.43, 6.277, 21.709], [3.686, 2.33, 19.836], [7.178, 7.396, 21.999], [3.692, 7.473, 19.869], [4.255, 4.372, 18.172], [1.932, 10.055, 23.092], [0.182, 7.39, 21.997], [7.342, 11.374, 17.735], [8.877, 8.027, 17.586], [1.938, 8.802, 21.507], [7.171, 3.514, 23.472], [3.685, 8.764, 23.465], [8.93, 6.281, 21.717], [1.973, 8.764, 19.369], [3.678, 2.144, 21.992], [1.414, 3.464, 15.748], [1.992, 5.218, 19.15], [6.963, 9.973, 19.183], [0.117, 2.686, 19.851], [0.187, 8.761, 23.464], [5.762, 2.139, 17.712], [1.93, 6.275, 21.707], [8.929, 10.059, 23.097], [0.252, 1.799, 15.287], [0.127, 7.964, 19.962], [0.18, 11.202, 23.522], [7.754, 6.314, 18.25], [4.819, 8.582, 16.169], [5.932, 7.718, 14.792], [1.926, 1.027, 21.703], [0.177, 2.143, 21.996], [1.928, 4.806, 23.099], [-0.369, 4.592, 15.997], [5.431, 8.805, 21.507], [3.671, 10.107, 15.518], [3.76, 1.203, 17.145], [7.791, 10.286, 13.613], [8.88, 1.524, 13.849], [8.005, 3.446, 14.787], [1.636, 2.348, 17.544], [6.26, 9.986, 16.635], [0.626, 9.556, 15.776], [9.5, 8.1, 12.192], [8.556, 2.912, 17.416], [2.023, 10.62, 14.145], [3.898, 9.693, 18.506], [3.19, 7.405, 15.948], [0.938, 7.226, 13.94], [3.762, 3.209, 13.076], [6.822, 5.531, 14.241], [7.87, 9.006, 15.18], [3.303, 6.734, 13.823], [0.588, 7.17, 16.179], [2.488, 1.575, 12.239]]}, "notes_on_the_results": {"known_limit": "Where our DFT code holds a lanthanide's 4f shell in the core, it uses pslibrary's PAW files with an added f projector. That projector was set by agreement with VASP, so a repeat in VASP isn't wholly independent. "}, "run_times": ["melt and quench of 2 cells with the learned potential PET-MAD, 64 runs (164 atoms): 2,642 to 5,636 s each on 4 vCPUs (AMD EPYC, Intel Xeon).", "r²SCAN relaxation in our DFT code, 128 runs (164 atoms): 145 to 1,518 s each on 16 vCPUs (AMD EPYC, Intel Xeon).", "HSE06 single point in our DFT code, 4 runs (164 atoms): 459 to 726 s each on 16 vCPUs (AMD EPYC)."]}